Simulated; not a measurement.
{"formula": "CH3CeO7S", "space_group": "P4_3", "property": "band gap and magnetic moments under pressure", "method": {"name": "r²SCAN+U (U = 1 eV on Ce), from cells of slightly less and more volume with the shape and atoms relaxed, at 0 K", "program": "dft", "known_error": "In our tests of r²SCAN on nine mostly stiff crystals without moments, the gap's dE/d ln V was on average 1.0 eV from the measured one and its dE/dP 7 meV per GPa, though a soft crystal's error per GPa can be many times that, and those tests say nothing of a magnet's slopes."}, "notes": ["The remaining notes are on the crystal's structure and ground state.", "In our tests on UO₂, CeO₂ and CeF₃, the gap in r²SCAN+U was about 1 to 3 eV too narrow (against the measured gaps in Chen and Kaltsoyannis, J. Phys. Chem. C 126, 11426, 2022; Lukens et al., Chemical Science, 2023; and Itoh et al., Journal of Luminescence, 2009).", "r²SCAN+U can choose the wrong magnetic order, or give one to a crystal that really has none."], "caution": "The crystal's structure or ground state is in some doubt; see the notes after the results.", "values": {"gap_slope_with_pressure_meV_per_GPa": null, "gap_slope_with_log_volume_eV": null, "least_direct_gap_slope_with_log_volume_eV": null, "log_moment_slope_with_log_volume": null, "hydrostatic_bulk_modulus_GPa": null}, "structure": {"cell": {"a": 6.983, "c": 11.774}, "sites": [["Ce", "4a", 0.11, 0.3594, 0], ["H", "4a", 0.0098, 0.8434, 0.9582], ["H", "4a", 0.1743, 0.5952, 0.7734], ["H", "4a", 0.3745, 0.5373, 0.8188], ["C", "4a", 0.0961, 0.8496, 0.0359], ["S", "4a", 0.2502, 0.3865, 0.3087], ["O", "4a", 0.0117, 0.8538, 0.3239], ["O", "4a", 0.1298, 0.3396, 0.2096], ["O", "4a", 0.1309, 0.4626, 0.4009], ["O", "4a", 0.1403, 0.6968, 0.0856], ["O", "4a", 0.2113, 0.6541, 0.5993], ["O", "4a", 0.2426, 0.5621, 0.8424], ["O", "4a", 0.3943, 0.5345, 0.2767]], "relaxed_in": "r²SCAN+U (U = 1 eV on Ce)", "starting_structure": "a measured one from the Crystallography Open Database"}, "ground_state": {"method": "r²SCAN+U", "program": "dft", "energy_above_hull_meV_per_atom": 42, "band_gap_eV": 2.03, "magnetic_order": "ferromagnetic", "kind_of_order_is_decided_in_this_method": false}, "notes_on_the_results": {"notes": ["Under pressure the structure rearranges, with atoms moving by up to 0.14 Å, so the numbers that follow may be far off, and don't count as results. With 2% less and more volume (steps of 0.02 in ln V), and the shape and atoms relaxed, in the same magnetic order, the pressure changes by +0.78 and −0.56 GPa, which is a bulk modulus of 33.5 GPa. Each 1% of volume changes a by 0.37% and c by 0.26%. The r²SCAN+U gap changes by −2 meV when squeezed and by −3 meV when stretched, so dE/d ln V is −0.02 eV and dE/dP is 0.7 meV per GPa. The least direct gap changes by −1 meV when squeezed and by 0 meV when stretched, so its dE/d ln V is 0.03 eV and its dE/dP is −0.8 meV per GPa. The integral of the spin density's size, which is 0.08 μB per atom, changes by +0.01% when squeezed and by −0.02% when stretched, so d ln m/d ln V is −0.01. The net moment doesn't change.", "The remaining notes are on the crystal's structure and ground state.", "The magnetic order is undecided, since the lowest states are too close to rank with confidence."]}, "run_times": {"this_property": ["r²SCAN+U relaxation in a fixed cell, 5 runs (52 atoms, 64 k-points, spin-polarised): from 11 min (7 steps) to 39 min (19 steps) on 16 vCPUs (AMD EPYC), summing to 2.3 h.", "r²SCAN+U single point with band energies, 3 runs (52 atoms, 64 k-points, spin-polarised): from 2.6 min (bands at 23 k-points) to 6.0 min (bands at 22 k-points) on 16 vCPUs (AMD EPYC), summing to 14 min.", "Together these used 41 vCPU-hours."]}}